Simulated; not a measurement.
{"formula": "LiCrGe2O6", "space_group": "P2_1/c", "property": "electric field gradients and quadrupole couplings", "method": {"name": "r²SCAN+U (U = 1 eV on Cr)", "program": "dft", "known_error": "In our tests on 74 crystals, none a known magnet or with a U, 83 quadrupole couplings lay typically 10% from the measured ones, but small ones can be far off, and in four salts with nearly degenerate d orbitals Fe's Mössbauer splittings were mostly 1.6 to 3 times too large."}, "notes": ["The gradients are for atoms at rest. Vzz is the tensor's principal value of largest size. A coupling is the size of eQVzz/h, for the isotope's tabulated quadrupole moment Q (Stone, IAEA, INDC(NDS)-0833, 2021). A site's number counts its element's sites in the structure's order.", "The gradients are those of the magnetic state, whose order, uneven filling of the orbitals or slight distortion can give a site a gradient or an asymmetry that the structure's symmetry forbids. Where it makes a site's atoms differ, the largest is given. An NQR line leaves out the hyperfine field of that order, which would split it.", "The remaining notes are on the crystal's structure and ground state.", "In our tests on oxides, the gap in r²SCAN with a U missed measured ones by 0.5 eV on average, and was about as often too wide as too narrow.", "r²SCAN+U can choose the wrong magnetic order, or give one to a crystal that really has none."], "caution": "Some of these results are doubtful; see the notes after them.", "values": {"sites": {"Li": {"Vzz_1e21_V_per_m2": 0.06, "asymmetry": 0.9, "Vzz_axis": "at 86° to its shortest bond (to O)", "isotope": "7Li", "quadrupole_coupling_size_MHz": 0.058, "highest_NQR_line_MHz": 0.032}, "Cr": {"Vzz_1e21_V_per_m2": 1.48, "asymmetry": 0.5, "isotope": "53Cr", "quadrupole_coupling_size_MHz": 5.36, "highest_NQR_line_MHz": 2.79}, "Ge1": {"Vzz_1e21_V_per_m2": -7.68, "asymmetry": 0.31, "isotope": "73Ge", "quadrupole_coupling_size_MHz": 36.4, "highest_NQR_line_MHz": 6.02}, "Ge2": {"Vzz_1e21_V_per_m2": -6.06, "asymmetry": 0.51, "isotope": "73Ge", "quadrupole_coupling_size_MHz": 28.7, "highest_NQR_line_MHz": 4.69}, "O1": {"Vzz_1e21_V_per_m2": 11.0, "asymmetry": 0.9, "isotope": "17O", "quadrupole_coupling_size_MHz": 6.81, "highest_NQR_line_MHz": 1.83}, "O2": {"Vzz_1e21_V_per_m2": 10.5, "asymmetry": 0.5, "isotope": "17O", "quadrupole_coupling_size_MHz": 6.51, "highest_NQR_line_MHz": 1.87}, "O3": {"Vzz_1e21_V_per_m2": 8.53, "asymmetry": 0.75, "isotope": "17O", "quadrupole_coupling_size_MHz": 5.28, "highest_NQR_line_MHz": 1.46}, "O4": {"Vzz_1e21_V_per_m2": 8.52, "asymmetry": 0.8, "isotope": "17O", "quadrupole_coupling_size_MHz": 5.27, "highest_NQR_line_MHz": 1.44}, "O5": {"Vzz_1e21_V_per_m2": 10.5, "asymmetry": 0.91, "isotope": "17O", "quadrupole_coupling_size_MHz": 6.52, "highest_NQR_line_MHz": 1.75}, "O6": {"Vzz_1e21_V_per_m2": 11.2, "asymmetry": 0.04, "isotope": "17O", "quadrupole_coupling_size_MHz": 6.92, "highest_NQR_line_MHz": 2.07}}}, "structure": {"cell": {"a": 9.528, "b": 8.738, "c": 5.349, "beta": 103}, "sites": [["Li", "4e", 0.2439, 0.0097, 0.461], ["Cr", "4e", 0.2486, 0.6593, 0.4599], ["Ge", "4e", 0.0548, 0.1588, 0.8259], ["Ge", "4e", 0.4527, 0.1558, 0.2284], ["O", "4e", 0.1126, 0.1863, 0.1603], ["O", "4e", 0.133, 0.5048, 0.2428], ["O", "4e", 0.1359, 0.6679, 0.7403], ["O", "4e", 0.3575, 0.6667, 0.1823], ["O", "4e", 0.3817, 0.2079, 0.4939], ["O", "4e", 0.3855, 0.5257, 0.6713]], "relaxed_in": "r²SCAN+U (U = 1 eV on Cr)", "starting_structure": "a measured one from the Crystallography Open Database"}, "ground_state": {"method": "r²SCAN+U", "program": "dft", "energy_above_hull_meV_per_atom": 29, "magnetic_order": "ferromagnetic", "kind_of_order_is_decided_in_this_method": false}, "notes_on_the_results": {"notes": ["Where the asymmetry is near 1, Vzz's sign and axis say little.", "The remaining notes are on the crystal's structure and ground state.", "The magnetic order is undecided, since the lowest states are too close to rank with confidence.", "The gap depends on the order: in r²SCAN+U and on the same k-points, another state, with opposed spins and no net moment, has a gap that is 0.13 eV wider."]}, "run_times": {"this_property": ["r²SCAN+U single point with electric field gradients (40 atoms, 96 k-points, spin-polarised): 56 s on 16 vCPUs (AMD EPYC)."]}}